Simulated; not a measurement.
{"formula": "GaAl3Sb4", "space_group": "P-43m", "property": "vacancy", "of": {"defect": "Sb vacancy", "charge": 0}, "method": {"name": "r²SCAN+rVV10 supercell, relaxed in a fixed cell", "program": "dft", "known_error": "In 25 pure metals the vacancy's energy was 0.3 eV from the measured one on average and up to 1.1 eV off, and five vacancies other than O's in compounds with a gap were 0.2 to 1.1 eV too low; no alloy or metallic compound was checked, and of magnetic compounds only two oxides, whose O vacancies were 0.3 and 0.9 eV too high."}, "notes": ["It is in a supercell of 64 atoms that repeats every 12.3 Å.", "In the compound the chemical potential of Sb is at most its element's, and wherever it is lower, the vacancy costs less by as much.", "Only the neutral defect was calculated, though in a crystal with a gap a charged one may cost less.", "The values leave out spin–orbit coupling.", "The remaining notes are on the crystal's structure and ground state.", "Without spin–orbit coupling, a narrow gap in r²SCAN+rVV10 of a compound of Sb, Te, Hg or Tl can be too wide as well as too narrow.", "With spin–orbit coupling a gap in r²SCAN+rVV10 is usually too narrow, so it needn't be nearer the real one than the gap without."], "values": {"formation_energy_with_its_atom_put_in_its_element_eV": 3.89, "the_same_with_no_atom_moved_eV": 4.23, "element_as": "rhombohedral Sb (space group R-3m)", "change_of_net_moment_muB": 0.9}, "structure": {"cell": {"a": 6.146}, "sites": [["Ga", "1a", 0, 0, 0], ["Al", "3c", 0, 0.5, 0.5], ["Sb", "4e", 0.2494, 0.2494, 0.2494]], "relaxed_in": "r²SCAN+rVV10", "starting_structure": "an ordered model of a disordered alloy, made by putting other elements into a structure from the Materials Project or the Crystallography Open Database and relaxing it with the learned potential PET-OMat"}, "ground_state": {"method": "r²SCAN+rVV10", "program": "dft", "energy_above_hull_meV_per_atom": 2, "magnetic_order": "none"}, "notes_on_the_results": {"notes": ["Relaxing moves the nearest atoms: 1 Ga by 0.29 Å inwards; 3 Al by 0.36 Å inwards on average.", "The crystal's gap in r²SCAN+rVV10 is 0.77 eV, and the vacancy leaves 1.0 electrons in it, about 0.3 eV above the valence band (from 0.2 to 0.6 eV in this cell).", "A learned potential (PET-OMat) gave DFT its first guess, and found no other low minimum by pushing the atoms around this vacancy. From the undistorted crystal, DFT reached the same energy."]}, "run_times": {"this_property": ["The learned potential PET-OMat, relaxations of a supercell with a vacancy (63 atoms, 1 defect position): 33 s on 16 vCPUs (Intel Xeon).", "r²SCAN+rVV10 relaxation in a fixed cell, 5 runs (2×2×2 k-mesh): from 31 s (64 atoms, 4 steps) to 59 s (63 atoms, 7 steps) on 16 vCPUs (AMD EPYC), summing to 4.0 min.", "r²SCAN+rVV10 single point, 6 runs (63 atoms, spin-polarised): from 36 s (2×2×2 k-mesh) to 81 s (3×3×3 k-mesh) on 16 vCPUs (AMD EPYC), summing to 4.6 min.", "r²SCAN+rVV10 single point, 2 runs (8 atoms): 8 s (4×4×4 k-mesh) and 10 s (6×6×6 k-mesh) on 4 vCPUs (AMD EPYC).", "Together these used 2.5 vCPU-hours.", "Its runs, timed or not, include those on the perfect crystal, but not any shared ones behind its element's energy."]}}